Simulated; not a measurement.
{"formula": "SrVF6", "space_group": "P-1", "property": "band gap", "method": {"name": "HSE06, without phonons or spin–orbit coupling", "program": "dft", "known_error": "In our tests on 44 magnetic insulators of 3d metals, HSE06 missed the measured gap, mostly an edge of absorption, by 0.7 eV on average, and was usually too wide."}, "notes": ["The least direct gap is taken within one spin.", "Excitations within a partly filled d shell can absorb light far below this gap.", "Coordinates of k are in the reciprocal axes of the conventional cell.", "The remaining notes are on the crystal's structure and ground state.", "r²SCAN+U can choose the wrong magnetic order, or give one to a crystal that really has none.", "A U can give moments to a compound with one d electron that really has none, as it does the metal SrVO₃, and VO₂, whose ions really pair.", "With a U, an order of the d orbitals can distort a crystal far more than it really does."], "caution": "The crystal's structure or ground state is in some doubt; see the notes after the results.", "values": {"band_gap_eV": 3.3, "gap_type": "indirect", "valence_top_at": "zone-boundary point k = (0, 0.5, 0)", "conduction_bottom_at": "zone-boundary point k = (0.5, −0.5, 0)", "least_direct_gap_eV": 3.37, "least_direct_gap_at": "zone-boundary point k = (0.5, −0.5, 0)", "sizes_of_the_largest_moments_within_atomic_spheres_μB": {"V": 0.77}}, "structure": {"cell": {"a": 4.626, "b": 4.646, "c": 4.819, "alpha": 98.12, "beta": 98.09, "gamma": 98.47}, "sites": [["Sr", "1a", 0, 0, 0], ["V", "1h", 0.5, 0.5, 0.5], ["F", "2i", 0.1886, 0.2582, 0.5767], ["F", "2i", 0.2504, 0.5717, 0.1878], ["F", "2i", 0.4251, 0.8165, 0.747]], "relaxed_in": "r²SCAN+U (U = 1 eV on V)", "starting_structure": "a calculated one, made by putting other elements into a structure from the Materials Project or the Crystallography Open Database and relaxing it with the learned potential PET-OMat"}, "ground_state": {"method": "r²SCAN+U", "program": "dft", "energy_above_hull_meV_per_atom": 0, "band_gap_eV": 1.36, "magnetic_order": "ferromagnetic", "kind_of_order_is_decided_in_this_method": false}, "notes_on_the_results": {"notes": ["Both edges belong to the majority spin.", "The remaining notes are on the crystal's structure and ground state.", "The crystal's relaxation moved far from the starting structure.", "The crystal's relaxation began in space group R-3 with 8 atoms in the primitive cell, and didn't keep that symmetry.", "The magnetic order is undecided, since the lowest states are too close to rank with confidence.", "The gap depends on the order: in r²SCAN+U and on the same k-points, another state, with opposed spins and no net moment, has a gap that is 0.11 eV wider."]}, "run_times": {"this_property": ["HSE06 single point with band energies (8 atoms, 75 k-points, bands at 7 k-points, spin-polarised): 31 s on 16 vCPUs (AMD EPYC)."]}}